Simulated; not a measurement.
{"material": "amorphous Ga₀.₇Y₀.₃O₁.₅ on 4H-SiC", "family": "amorphous insulators on GaN and silicon carbide", "design": {"channel": "4H-SiC", "host": "Ga", "guest": "Y", "share": 0.3, "nitrogen": 0}, "what": "one periodic stack of amorphous Ga₀.₇Y₀.₃O₁.₅ and 4H-SiC(0001), with two interfaces", "formula": "Ga31Y13C120H24O78Si120", "method": "Quenched from the melt with the learned potential PET-MAD, and partly relaxed in r²SCAN with the channel's inner planes held. The barriers use this stack's line-up, HSE06 edges for the channel, and dielectric-dependent PBE0 edges for the vibrating glass. The channel is two mirrored halves, whose backs are capped with hydrogen and face each other across a gap.", "check_against_measurements": {"summary": "Barriers for holes were compared with 18 photoemission values from three groups, mostly of simple oxides on GaN. A change of insulator within one group's values was 0.63 eV off, against 1.03 eV for predicting no change, but among the metal oxides alone it was hardly better than predicting no change. Barriers for electrons failed the same check (1.6 eV off, no better than no change), and oxynitrides, the interface's own dipole and the other properties are unchecked.", "properties": {"barrier for holes": {"bar": "missed, with an error in a change of 0.63 eV, where 0.5 was allowed and predicting no change gives 1.03", "least_change_taken_as_resolved": "0.65 eV"}}, "failed": {"barrier for electrons": "an error in a change of 1.63 eV, against a bar of 0.50 and 1.60 for predicting no change"}}, "known_limit": "Against 12 measured cases on GaN and SiC, ten of this method's conduction edges were within about 0.8 eV, as often high as low. MgO's was about 3 eV too low, and that of an oxide of Al and Ti 1.5 eV too high. So a change in the barrier for electrons between insulators was no better than predicting none.", "caveats": ["By our own rule, a cell is partly crystallised if its cations' strongest Bragg peak is over half a perfect crystal's. Glassy ones have 0.15 to 0.4 of it, and some lie between.", "The hybrid's gaps of these glasses can miss those of real films by about 2 eV either way. Silica's is 9.9 eV against a measured 8.9 (Afanas'ev and Stesmans, 2000), and MgO's barriers on GaN are 2.3 eV for holes and 0.1 for electrons, against a measured 1.2 and 2.8 (Supardan and colleagues, 2019)."], "quench_ps": 14.4, "partly_crystallised": false, "strongest_bragg_peak_of_the_cations": 0.265, "barriers_ev": {"electrons": 0.048, "holes": 2.026}, "r2scan_gap_at_one_k_point_ev": 2.065, "largest_force_left_ev_angstrom": 0.089, "structure_from_learned_potential": {"lattice_angstrom": [[9.228, 5.328, 0.0], [-9.228, 5.328, 0.0], [0.0, 0.0, 45.492]], "sites_fractional": [["Si", 0.9972, 0.499, 0.6023], ["Si", 0.1658, 0.8365, 0.6052], ["Si", 0.0034, 0.0066, 0.603], ["Si", 0.166, 0.3373, 0.6025], ["Si", 0.3328, 0.6686, 0.602], ["Si", 0.3347, 0.1724, 0.6036], ["Si", 0.4994, 0.4997, 0.6022], ["Si", 0.6672, 0.836, 0.6015], ["Si", 0.4991, 0.0012, 0.6012], ["Si", 0.6639, 0.332, 0.6014], ["Si", 0.8347, 0.6652, 0.6033], ["Si", 0.8333, 0.1693, 0.6016], ["C", 0.165, 0.6691, 0.5899], ["C", 0.3316, 0.0024, 0.5898], ["C", 0.1685, 0.171, 0.589], ["C", 0.3338, 0.5018, 0.5885], ["C", 0.5004, 0.8349, 0.5879], ["C", 0.4991, 0.3347, 0.5884], ["C", 0.6679, 0.6679, 0.5896], ["C", 0.8344, 0.0017, 0.5888], ["C", 0.6659, 0.1671, 0.5878], ["C", 0.832, 0.5, 0.5884], ["C", 0.9995, 0.8354, 0.59], ["C", 0.9999, 0.335, 0.5883], ["Si", 0.1662, 0.6674, 0.5477], ["Si", 0.3325, 0.0003, 0.5476], ["Si", 0.1672, 0.1674, 0.5473], ["Si", 0.3333, 0.5, 0.5471], ["Si", 0.5001, 0.8335, 0.5467], ["Si", 0.4993, 0.3333, 0.5469], ["Si", 0.667, 0.6668, 0.5473], ["Si", 0.8335, 0.0001, 0.547], ["Si", 0.6665, 0.1667, 0.5467], ["Si", 0.8332, 0.5002, 0.547], ["Si", 0.0, 0.8336, 0.5478], ["Si", 0.0001, 0.3337, 0.5469], ["C", 0.1667, 0.5, 0.5333], ["C", 0.3333, 0.8333, 0.5333], ["C", 0.1667, 1.0, 0.5333], ["C", 0.3333, 0.3333, 0.5333], ["C", 0.5, 0.6667, 0.5333], ["C", 0.5, 0.1667, 0.5333], ["C", 0.6667, 0.5, 0.5333], ["C", 0.8333, 0.8333, 0.5333], ["C", 0.6667, 1.0, 0.5333], ["C", 0.8333, 0.3333, 0.5333], ["C", 0.0, 0.6667, 0.5333], ["C", 0.0, 0.1667, 0.5333], ["Si", 0.1667, 0.5, 0.4917], ["Si", 0.3333, 0.8333, 0.4917], ["Si", 0.1667, 1.0, 0.4917], ["Si", 0.3333, 0.3333, 0.4917], ["Si", 0.5, 0.6667, 0.4917], ["Si", 0.5, 0.1667, 0.4917], ["Si", 0.6667, 0.5, 0.4917], ["Si", 0.8333, 0.8333, 0.4917], ["Si", 0.6667, 1.0, 0.4917], ["Si", 0.8333, 0.3333, 0.4917], ["Si", 0.0, 0.6667, 0.4917], ["Si", 0.0, 0.1667, 0.4917], ["C", 0.1667, 0.6667, 0.4778], ["C", 0.3333, 0.0, 0.4778], ["C", 0.1667, 0.1667, 0.4778], ["C", 0.3333, 0.5, 0.4778], ["C", 0.5, 0.8333, 0.4778], ["C", 0.5, 0.3333, 0.4778], ["C", 0.6667, 0.6667, 0.4778], ["C", 0.8333, 0.0, 0.4778], ["C", 0.6667, 0.1667, 0.4778], ["C", 0.8333, 0.5, 0.4778], ["C", 0.0, 0.8333, 0.4778], ["C", 0.0, 0.3333, 0.4778], ["Si", 0.1667, 0.6667, 0.4363], ["Si", 0.3333, 0.0, 0.4363], ["Si", 0.1667, 0.1667, 0.4363], ["Si", 0.3333, 0.5, 0.4363], ["Si", 0.5, 0.8333, 0.4363], ["Si", 0.5, 0.3333, 0.4363], ["Si", 0.6667, 0.6667, 0.4363], ["Si", 0.8333, 0.0, 0.4363], ["Si", 0.6667, 0.1667, 0.4363], ["Si", 0.8333, 0.5, 0.4363], ["Si", 0.0, 0.8333, 0.4363], ["Si", 0.0, 0.3333, 0.4363], ["C", 1.0, 0.5, 0.4226], ["C", 0.1667, 0.8333, 0.4226], ["C", 0.0, 0.0, 0.4226], ["C", 0.1667, 0.3333, 0.4226], ["C", 0.3333, 0.6667, 0.4226], ["C", 0.3333, 0.1667, 0.4226], ["C", 0.5, 0.5, 0.4226], ["C", 0.6667, 0.8333, 0.4226], ["C", 0.5, 1.0, 0.4226], ["C", 0.6667, 0.3333, 0.4226], ["C", 0.8333, 0.6667, 0.4226], ["C", 0.8333, 0.1667, 0.4226], ["Si", 1.0, 0.5, 0.381], ["Si", 0.1667, 0.8333, 0.381], ["Si", 0.0, 0.0, 0.381], ["Si", 0.1667, 0.3333, 0.381], ["Si", 0.3333, 0.6667, 0.381], ["Si", 0.3333, 0.1667, 0.381], ["Si", 0.5, 0.5, 0.381], ["Si", 0.6667, 0.8333, 0.381], ["Si", 0.5, 1.0, 0.381], ["Si", 0.6667, 0.3333, 0.381], ["Si", 0.8333, 0.6667, 0.381], ["Si", 0.8333, 0.1667, 0.381], ["C", 0.1667, 0.6667, 0.3671], ["C", 0.3333, 0.0, 0.3671], ["C", 0.1667, 0.1667, 0.3671], ["C", 0.3333, 0.5, 0.3671], ["C", 0.5, 0.8333, 0.3671], ["C", 0.5, 0.3333, 0.3671], ["C", 0.6667, 0.6667, 0.3671], ["C", 0.8333, 0.0, 0.3671], ["C", 0.6667, 0.1667, 0.3671], ["C", 0.8333, 0.5, 0.3671], ["C", 0.0, 0.8333, 0.3671], ["C", 0.0, 0.3333, 0.3671], ["H", 0.1667, 0.6667, 0.3436], ["H", 0.3333, 0.0, 0.3436], ["H", 0.1667, 0.1667, 0.3436], ["H", 0.3333, 0.5, 0.3436], ["H", 0.5, 0.8333, 0.3436], ["H", 0.5, 0.3333, 0.3436], ["H", 0.6667, 0.6667, 0.3436], ["H", 0.8333, 0.0, 0.3436], ["H", 0.6667, 0.1667, 0.3436], ["H", 0.8333, 0.5, 0.3436], ["H", 0.0, 0.8333, 0.3436], ["H", 0.0, 0.3333, 0.3436], ["Si", 0.0001, 0.4963, 0.9981], ["Si", 0.1663, 0.8347, 0.0021], ["Si", 0.0035, 0.0046, 0.9998], ["Si", 0.171, 0.3351, 0.0011], ["Si", 0.337, 0.6686, 0.9996], ["Si", 0.3361, 0.169, 0.0002], ["Si", 0.5006, 0.5001, 0.0003], ["Si", 0.6738, 0.8357, 0.9968], ["Si", 0.4975, 0.9929, 0.0008], ["Si", 0.6665, 0.3323, 0.9987], ["Si", 0.838, 0.667, 0.9975], ["Si", 0.8346, 0.1664, 0.9983], ["C", 0.1675, 0.6661, 0.0128], ["C", 0.3341, 0.0004, 0.0144], ["C", 0.1699, 0.1683, 0.0143], ["C", 0.3358, 0.5027, 0.0141], ["C", 0.504, 0.8306, 0.0136], ["C", 0.5021, 0.3342, 0.0137], ["C", 0.6711, 0.6673, 0.012], ["C", 0.8357, 0.0019, 0.013], ["C", 0.6663, 0.1647, 0.0125], ["C", 0.8351, 0.4999, 0.0123], ["C", 0.9992, 0.834, 0.0134], ["C", 0.0008, 0.3322, 0.0133], ["Si", 0.1667, 0.6661, 0.055], ["Si", 0.3335, 0.0003, 0.0557], ["Si", 0.167, 0.1669, 0.0555], ["Si", 0.3339, 0.5009, 0.0555], ["Si", 0.5012, 0.8325, 0.0551], ["Si", 0.5005, 0.3335, 0.0552], ["Si", 0.668, 0.6672, 0.0544], ["Si", 0.8335, 0.0004, 0.0547], ["Si", 0.6669, 0.1664, 0.0547], ["Si", 0.8335, 0.5001, 0.0545], ["Si", 0.999, 0.833, 0.0552], ["Si", 0.9996, 0.3328, 0.055], ["C", 0.1667, 0.5, 0.0691], ["C", 0.3333, 0.8333, 0.0691], ["C", 0.1667, 1.0, 0.0691], ["C", 0.3333, 0.3333, 0.0691], ["C", 0.5, 0.6667, 0.0691], ["C", 0.5, 0.1667, 0.0691], ["C", 0.6667, 0.5, 0.0691], ["C", 0.8333, 0.8333, 0.0691], ["C", 0.6667, 1.0, 0.0691], ["C", 0.8333, 0.3333, 0.0691], ["C", 0.0, 0.6667, 0.0691], ["C", 0.0, 0.1667, 0.0691], ["Si", 0.1667, 0.5, 0.1107], ["Si", 0.3333, 0.8333, 0.1107], ["Si", 0.1667, 1.0, 0.1107], ["Si", 0.3333, 0.3333, 0.1107], ["Si", 0.5, 0.6667, 0.1107], ["Si", 0.5, 0.1667, 0.1107], ["Si", 0.6667, 0.5, 0.1107], ["Si", 0.8333, 0.8333, 0.1107], ["Si", 0.6667, 1.0, 0.1107], ["Si", 0.8333, 0.3333, 0.1107], ["Si", 0.0, 0.6667, 0.1107], ["Si", 0.0, 0.1667, 0.1107], ["C", 0.1667, 0.6667, 0.1246], ["C", 0.3333, 0.0, 0.1246], ["C", 0.1667, 0.1667, 0.1246], ["C", 0.3333, 0.5, 0.1246], ["C", 0.5, 0.8333, 0.1246], ["C", 0.5, 0.3333, 0.1246], ["C", 0.6667, 0.6667, 0.1246], ["C", 0.8333, 0.0, 0.1246], ["C", 0.6667, 0.1667, 0.1246], ["C", 0.8333, 0.5, 0.1246], ["C", 0.0, 0.8333, 0.1246], ["C", 0.0, 0.3333, 0.1246], ["Si", 0.1667, 0.6667, 0.1661], ["Si", 0.3333, 0.0, 0.1661], ["Si", 0.1667, 0.1667, 0.1661], ["Si", 0.3333, 0.5, 0.1661], ["Si", 0.5, 0.8333, 0.1661], ["Si", 0.5, 0.3333, 0.1661], ["Si", 0.6667, 0.6667, 0.1661], ["Si", 0.8333, 0.0, 0.1661], ["Si", 0.6667, 0.1667, 0.1661], ["Si", 0.8333, 0.5, 0.1661], ["Si", 0.0, 0.8333, 0.1661], ["Si", 0.0, 0.3333, 0.1661], ["C", 1.0, 0.5, 0.1798], ["C", 0.1667, 0.8333, 0.1798], ["C", 0.0, 0.0, 0.1798], ["C", 0.1667, 0.3333, 0.1798], ["C", 0.3333, 0.6667, 0.1798], ["C", 0.3333, 0.1667, 0.1798], ["C", 0.5, 0.5, 0.1798], ["C", 0.6667, 0.8333, 0.1798], ["C", 0.5, 1.0, 0.1798], ["C", 0.6667, 0.3333, 0.1798], ["C", 0.8333, 0.6667, 0.1798], ["C", 0.8333, 0.1667, 0.1798], ["Si", 1.0, 0.5, 0.2214], ["Si", 0.1667, 0.8333, 0.2214], ["Si", 0.0, 0.0, 0.2214], ["Si", 0.1667, 0.3333, 0.2214], ["Si", 0.3333, 0.6667, 0.2214], ["Si", 0.3333, 0.1667, 0.2214], ["Si", 0.5, 0.5, 0.2214], ["Si", 0.6667, 0.8333, 0.2214], ["Si", 0.5, 1.0, 0.2214], ["Si", 0.6667, 0.3333, 0.2214], ["Si", 0.8333, 0.6667, 0.2214], ["Si", 0.8333, 0.1667, 0.2214], ["C", 0.1667, 0.6667, 0.2353], ["C", 0.3333, 0.0, 0.2353], ["C", 0.1667, 0.1667, 0.2353], ["C", 0.3333, 0.5, 0.2353], ["C", 0.5, 0.8333, 0.2353], ["C", 0.5, 0.3333, 0.2353], ["C", 0.6667, 0.6667, 0.2353], ["C", 0.8333, 0.0, 0.2353], ["C", 0.6667, 0.1667, 0.2353], ["C", 0.8333, 0.5, 0.2353], ["C", 0.0, 0.8333, 0.2353], ["C", 0.0, 0.3333, 0.2353], ["H", 0.1667, 0.6667, 0.2588], ["H", 0.3333, 0.0, 0.2588], ["H", 0.1667, 0.1667, 0.2588], ["H", 0.3333, 0.5, 0.2588], ["H", 0.5, 0.8333, 0.2588], ["H", 0.5, 0.3333, 0.2588], ["H", 0.6667, 0.6667, 0.2588], ["H", 0.8333, 0.0, 0.2588], ["H", 0.6667, 0.1667, 0.2588], ["H", 0.8333, 0.5, 0.2588], ["H", 0.0, 0.8333, 0.2588], ["H", 0.0, 0.3333, 0.2588], ["O", 0.165, 0.847, 0.6413], ["Ga", 0.3146, 0.6545, 0.7118], ["O", 0.1491, 0.7177, 0.9141], ["O", 0.8263, 0.8768, 0.8778], ["O", 0.1385, 0.1973, 0.7433], ["O", 0.357, 0.8142, 0.8028], ["O", 0.7439, 0.7525, 0.8223], ["O", 0.6544, 0.3303, 0.6372], ["O", 0.0545, 0.5019, 0.7518], ["O", 0.4921, 0.7412, 0.8583], ["O", 0.3774, 0.638, 0.7475], ["O", 0.3568, 0.993, 0.9211], ["O", 0.0444, 0.6927, 0.7924], ["Ga", 0.304, 0.8164, 0.9423], ["Y", 0.2611, 0.4378, 0.7722], ["Ga", 0.9943, 0.7269, 0.9304], ["O", 0.4653, 0.5461, 0.7995], ["O", 0.6586, 0.8378, 0.6388], ["Ga", 0.0789, 0.0857, 0.7837], ["O", 0.9661, 0.8921, 0.7696], ["O", 0.1825, 0.3494, 0.965], ["Y", 0.5996, 0.1348, 0.9313], ["O", 0.1649, 0.4983, 0.8098], ["O", 0.5048, 0.0001, 0.6374], ["Ga", 0.0381, 0.3868, 0.6673], ["Ga", 0.9851, 0.5864, 0.8704], ["Ga", 0.1698, 0.1917, 0.6647], ["Y", 0.5346, 0.2497, 0.8587], ["O", 0.8425, 0.6546, 0.6399], ["O", 0.6662, 0.0021, 0.9048], ["O", 0.3252, 0.3218, 0.69], ["Ga", 0.4419, 0.2265, 0.7786], ["Ga", 0.1815, 0.6791, 0.8164], ["O", 0.0274, 0.1963, 0.8498], ["Ga", 0.9716, 0.1369, 0.721], ["O", 0.4884, 0.5526, 0.9115], ["O", 0.9806, 0.1901, 0.7926], ["Y", 0.6428, 0.8552, 0.7251], ["O", 0.8874, 0.6378, 0.8425], ["Ga", 0.6732, 0.0153, 0.6552], ["O", 0.3351, 0.1691, 0.9642], ["Ga", 0.2189, 0.2289, 0.8407], ["O", 0.8409, 0.1742, 0.9617], ["Ga", 0.921, 0.7666, 0.8059], ["O", 0.0189, 0.0132, 0.9639], ["O", 0.7166, 0.002, 0.8328], ["Y", 0.7523, 0.1289, 0.7842], ["Ga", 0.9068, 0.8029, 0.7345], ["O", 0.0169, 0.0223, 0.639], ["Ga", 0.298, 0.1824, 0.7216], ["O", 0.794, 0.4478, 0.7414], ["Ga", 0.6132, 0.5222, 0.8142], ["Y", 0.3497, 0.9659, 0.6758], ["O", 0.594, 0.5217, 0.8576], ["Ga", 0.8013, 0.4724, 0.6603], ["O", 0.4661, 0.3641, 0.7496], ["O", 0.5412, 0.3174, 0.8126], ["O", 0.6088, 0.3056, 0.9032], ["O", 0.8131, 0.1346, 0.7368], ["Ga", 0.3464, 0.5137, 0.9408], ["O", 0.3368, 0.6707, 0.9621], ["O", 0.3005, 0.1452, 0.8621], ["O", 0.0268, 0.2217, 0.6848], ["Y", 0.3793, 0.9134, 0.7606], ["Ga", 0.0004, 0.3357, 0.8242], ["O", 0.3417, 0.6709, 0.6376], ["Ga", 0.4894, 0.6581, 0.6548], ["O", 0.8475, 0.6636, 0.9602], ["O", 0.828, 0.1652, 0.6375], ["O", 0.9856, 0.4145, 0.8635], ["O", 0.0234, 0.9674, 0.8224], ["O", 0.1453, 0.5505, 0.692], ["Ga", 0.0991, 0.3503, 0.8843], ["O", 0.9801, 0.7129, 0.7097], ["O", 0.9779, 0.4826, 0.6383], ["Y", 0.8467, 0.9812, 0.9264], ["O", 0.8601, 0.6161, 0.8995], ["Ga", 0.7792, 0.6949, 0.8642], ["O", 0.3392, 0.1901, 0.64], ["O", 0.8512, 0.3496, 0.8049], ["O", 0.6937, 0.847, 0.9616], ["O", 0.8753, 0.3886, 0.6883], ["Y", 0.2456, 0.926, 0.8791], ["Ga", 0.5915, 0.9399, 0.8682], ["Y", 0.6766, 0.2333, 0.7167], ["O", 0.0626, 0.9213, 0.9146], ["O", 0.9798, 0.2126, 0.9121], ["O", 0.1583, 0.339, 0.6387], ["O", 0.6584, 0.3295, 0.9628], ["Ga", 0.4866, 0.3362, 0.6704], ["O", 0.4882, 0.6967, 0.6923], ["Ga", 0.1889, 0.0206, 0.9448], ["O", 0.4605, 0.1736, 0.6981], ["Y", 0.9836, 0.8485, 0.6707], ["O", 0.5969, 0.9065, 0.7685], ["O", 0.5016, 0.5041, 0.639], ["Y", 0.5405, 0.7706, 0.8089], ["Ga", 0.6581, 0.5099, 0.748], ["O", 0.4785, 0.0242, 0.8623], ["O", 0.7598, 0.5692, 0.7857], ["O", 0.1758, 0.0356, 0.6897], ["Ga", 0.8833, 0.99, 0.843], ["O", 0.164, 0.7234, 0.8544], ["O", 0.5676, 0.1505, 0.7631], ["Ga", 0.9123, 0.5014, 0.778], ["O", 0.4882, 0.4955, 0.9643], ["O", 0.9996, 0.4853, 0.9622], ["Ga", 0.0258, 0.3429, 0.9435], ["O", 0.8857, 0.9343, 0.7088], ["Y", 0.6479, 0.4862, 0.9308], ["Ga", 0.4475, 0.5619, 0.8729], ["O", 0.2734, 0.4037, 0.862], ["O", 0.7069, 0.6889, 0.7352], ["O", 0.6217, 0.0171, 0.6922], ["O", 0.2556, 0.2343, 0.8003], ["O", 0.6628, 0.453, 0.6877], ["O", 0.3332, 0.8392, 0.7146], ["O", 0.1896, 0.4737, 0.9164], ["Ga", 0.9891, 0.5393, 0.7175], ["O", 0.1639, 0.841, 0.9652], ["O", 0.2926, 0.0705, 0.7566], ["O", 0.4786, 0.9675, 0.9653]]}, "structure_after_r2scan": {"lattice_angstrom": [[9.228, 5.328, 0.0], [-9.228, 5.328, 0.0], [0.0, 0.0, 45.492]], "sites_fractional": [["Si", 0.9957, 0.497, 0.6027], ["Si", 0.1648, 0.8343, 0.605], ["Si", 0.0018, 0.0039, 0.6034], ["Si", 0.1643, 0.3351, 0.6026], ["Si", 0.3318, 0.6669, 0.6026], ["Si", 0.3323, 0.1693, 0.6029], ["Si", 0.4972, 0.4976, 0.6021], ["Si", 0.6651, 0.8321, 0.6016], ["Si", 0.4988, 0.9996, 0.6012], ["Si", 0.6617, 0.3316, 0.6017], ["Si", 0.8337, 0.6636, 0.6035], ["Si", 0.8323, 0.1679, 0.6018], ["C", 0.1639, 0.6669, 0.5902], ["C", 0.3311, 0.0003, 0.5897], ["C", 0.1663, 0.1688, 0.5889], ["C", 0.3319, 0.5001, 0.5887], ["C", 0.4992, 0.8328, 0.588], ["C", 0.4974, 0.3329, 0.5882], ["C", 0.6667, 0.6655, 0.5897], ["C", 0.8327, 0.9997, 0.5892], ["C", 0.6653, 0.1671, 0.5882], ["C", 0.8308, 0.4983, 0.5886], ["C", 0.9984, 0.8337, 0.5901], ["C", 0.9986, 0.3335, 0.5885], ["Si", 0.1661, 0.6669, 0.5478], ["Si", 0.3325, 0.9998, 0.5475], ["Si", 0.1667, 0.1671, 0.5473], ["Si", 0.3329, 0.4997, 0.5472], ["Si", 0.4998, 0.833, 0.5468], ["Si", 0.4992, 0.3331, 0.5469], ["Si", 0.6669, 0.6665, 0.5473], ["Si", 0.8333, 0.9997, 0.5473], ["Si", 0.6665, 0.1669, 0.5469], ["Si", 0.833, 0.4998, 0.5471], ["Si", 0.9997, 0.8333, 0.5478], ["Si", 0.9998, 0.3334, 0.547], ["C", 0.1667, 0.5, 0.5333], ["C", 0.3333, 0.8333, 0.5333], ["C", 0.1667, 1.0, 0.5333], ["C", 0.3333, 0.3333, 0.5333], ["C", 0.5, 0.6667, 0.5333], ["C", 0.5, 0.1667, 0.5333], ["C", 0.6667, 0.5, 0.5333], ["C", 0.8333, 0.8333, 0.5333], ["C", 0.6667, 1.0, 0.5333], ["C", 0.8333, 0.3333, 0.5333], ["C", 0.0, 0.6667, 0.5333], ["C", 0.0, 0.1667, 0.5333], ["Si", 0.1667, 0.5, 0.4917], ["Si", 0.3333, 0.8333, 0.4917], ["Si", 0.1667, 1.0, 0.4917], ["Si", 0.3333, 0.3333, 0.4917], ["Si", 0.5, 0.6667, 0.4917], ["Si", 0.5, 0.1667, 0.4917], ["Si", 0.6667, 0.5, 0.4917], ["Si", 0.8333, 0.8333, 0.4917], ["Si", 0.6667, 1.0, 0.4917], ["Si", 0.8333, 0.3333, 0.4917], ["Si", 0.0, 0.6667, 0.4917], ["Si", 0.0, 0.1667, 0.4917], ["C", 0.1667, 0.6667, 0.4778], ["C", 0.3333, 0.0, 0.4778], ["C", 0.1667, 0.1667, 0.4778], ["C", 0.3333, 0.5, 0.4778], ["C", 0.5, 0.8333, 0.4778], ["C", 0.5, 0.3333, 0.4778], ["C", 0.6667, 0.6667, 0.4778], ["C", 0.8333, 0.0, 0.4778], ["C", 0.6667, 0.1667, 0.4778], ["C", 0.8333, 0.5, 0.4778], ["C", 0.0, 0.8333, 0.4778], ["C", 0.0, 0.3333, 0.4778], ["Si", 0.1667, 0.6667, 0.4363], ["Si", 0.3333, 0.0, 0.4363], ["Si", 0.1667, 0.1667, 0.4363], ["Si", 0.3333, 0.5, 0.4363], ["Si", 0.5, 0.8333, 0.4363], ["Si", 0.5, 0.3333, 0.4363], ["Si", 0.6667, 0.6667, 0.4363], ["Si", 0.8333, 0.0, 0.4363], ["Si", 0.6667, 0.1667, 0.4363], ["Si", 0.8333, 0.5, 0.4363], ["Si", 0.0, 0.8333, 0.4363], ["Si", 0.0, 0.3333, 0.4363], ["C", 1.0, 0.5, 0.4226], ["C", 0.1667, 0.8333, 0.4226], ["C", 0.0, 0.0, 0.4226], ["C", 0.1667, 0.3333, 0.4226], ["C", 0.3333, 0.6667, 0.4226], ["C", 0.3333, 0.1667, 0.4226], ["C", 0.5, 0.5, 0.4226], ["C", 0.6667, 0.8333, 0.4226], ["C", 0.5, 1.0, 0.4226], ["C", 0.6667, 0.3333, 0.4226], ["C", 0.8333, 0.6667, 0.4226], ["C", 0.8333, 0.1667, 0.4226], ["Si", 1.0, 0.5, 0.381], ["Si", 0.1667, 0.8333, 0.381], ["Si", 0.0, 0.0, 0.381], ["Si", 0.1667, 0.3333, 0.381], ["Si", 0.3333, 0.6667, 0.381], ["Si", 0.3333, 0.1667, 0.381], ["Si", 0.5, 0.5, 0.381], ["Si", 0.6667, 0.8333, 0.381], ["Si", 0.5, 1.0, 0.381], ["Si", 0.6667, 0.3333, 0.381], ["Si", 0.8333, 0.6667, 0.381], ["Si", 0.8333, 0.1667, 0.381], ["C", 0.1667, 0.6667, 0.3671], ["C", 0.3333, 0.0, 0.3671], ["C", 0.1667, 0.1667, 0.3671], ["C", 0.3333, 0.5, 0.3671], ["C", 0.5, 0.8333, 0.3671], ["C", 0.5, 0.3333, 0.3671], ["C", 0.6667, 0.6667, 0.3671], ["C", 0.8333, 0.0, 0.3671], ["C", 0.6667, 0.1667, 0.3671], ["C", 0.8333, 0.5, 0.3671], ["C", 0.0, 0.8333, 0.3671], ["C", 0.0, 0.3333, 0.3671], ["H", 0.1667, 0.6667, 0.3436], ["H", 0.3333, 0.0, 0.3436], ["H", 0.1667, 0.1667, 0.3436], ["H", 0.3333, 0.5, 0.3436], ["H", 0.5, 0.8333, 0.3436], ["H", 0.5, 0.3333, 0.3436], ["H", 0.6667, 0.6667, 0.3436], ["H", 0.8333, 0.0, 0.3436], ["H", 0.6667, 0.1667, 0.3436], ["H", 0.8333, 0.5, 0.3436], ["H", 0.0, 0.8333, 0.3436], ["H", 0.0, 0.3333, 0.3436], ["Si", 0.9994, 0.496, 0.9985], ["Si", 0.1658, 0.8339, 0.0025], ["Si", 0.0026, 0.0036, 1.0], ["Si", 0.1703, 0.3344, 0.0014], ["Si", 0.3365, 0.6678, 1.0], ["Si", 0.3346, 0.168, 0.0003], ["Si", 0.4998, 0.4995, 0.0003], ["Si", 0.6725, 0.8347, 0.9974], ["Si", 0.4977, 0.9934, 0.0009], ["Si", 0.6656, 0.3317, 0.9987], ["Si", 0.837, 0.666, 0.998], ["Si", 0.8341, 0.1657, 0.9988], ["C", 0.167, 0.6655, 0.013], ["C", 0.334, 0.0001, 0.0144], ["C", 0.1688, 0.1677, 0.0144], ["C", 0.3353, 0.502, 0.0142], ["C", 0.5034, 0.8308, 0.0137], ["C", 0.5013, 0.3335, 0.0136], ["C", 0.67, 0.6664, 0.0122], ["C", 0.835, 0.001, 0.0132], ["C", 0.666, 0.1647, 0.0125], ["C", 0.8342, 0.4988, 0.0125], ["C", 0.9988, 0.8334, 0.0136], ["C", 0.0006, 0.3319, 0.0136], ["Si", 0.1666, 0.6659, 0.0551], ["Si", 0.3336, 0.0004, 0.0556], ["Si", 0.1668, 0.1667, 0.0555], ["Si", 0.3339, 0.5008, 0.0555], ["Si", 0.501, 0.8325, 0.0551], ["Si", 0.5003, 0.3333, 0.0551], ["Si", 0.6677, 0.6668, 0.0544], ["Si", 0.8334, 0.0002, 0.0548], ["Si", 0.6667, 0.1663, 0.0547], ["Si", 0.8332, 0.4998, 0.0545], ["Si", 0.9988, 0.833, 0.0552], ["Si", 0.9996, 0.3327, 0.0551], ["C", 0.1667, 0.5, 0.0691], ["C", 0.3333, 0.8333, 0.0691], ["C", 0.1667, 1.0, 0.0691], ["C", 0.3333, 0.3333, 0.0691], ["C", 0.5, 0.6667, 0.0691], ["C", 0.5, 0.1667, 0.0691], ["C", 0.6667, 0.5, 0.0691], ["C", 0.8333, 0.8333, 0.0691], ["C", 0.6667, 1.0, 0.0691], ["C", 0.8333, 0.3333, 0.0691], ["C", 0.0, 0.6667, 0.0691], ["C", 0.0, 0.1667, 0.0691], ["Si", 0.1667, 0.5, 0.1107], ["Si", 0.3333, 0.8333, 0.1107], ["Si", 0.1667, 1.0, 0.1107], ["Si", 0.3333, 0.3333, 0.1107], ["Si", 0.5, 0.6667, 0.1107], ["Si", 0.5, 0.1667, 0.1107], ["Si", 0.6667, 0.5, 0.1107], ["Si", 0.8333, 0.8333, 0.1107], ["Si", 0.6667, 1.0, 0.1107], ["Si", 0.8333, 0.3333, 0.1107], ["Si", 0.0, 0.6667, 0.1107], ["Si", 0.0, 0.1667, 0.1107], ["C", 0.1667, 0.6667, 0.1246], ["C", 0.3333, 0.0, 0.1246], ["C", 0.1667, 0.1667, 0.1246], ["C", 0.3333, 0.5, 0.1246], ["C", 0.5, 0.8333, 0.1246], ["C", 0.5, 0.3333, 0.1246], ["C", 0.6667, 0.6667, 0.1246], ["C", 0.8333, 0.0, 0.1246], ["C", 0.6667, 0.1667, 0.1246], ["C", 0.8333, 0.5, 0.1246], ["C", 0.0, 0.8333, 0.1246], ["C", 0.0, 0.3333, 0.1246], ["Si", 0.1667, 0.6667, 0.1661], ["Si", 0.3333, 0.0, 0.1661], ["Si", 0.1667, 0.1667, 0.1661], ["Si", 0.3333, 0.5, 0.1661], ["Si", 0.5, 0.8333, 0.1661], ["Si", 0.5, 0.3333, 0.1661], ["Si", 0.6667, 0.6667, 0.1661], ["Si", 0.8333, 0.0, 0.1661], ["Si", 0.6667, 0.1667, 0.1661], ["Si", 0.8333, 0.5, 0.1661], ["Si", 0.0, 0.8333, 0.1661], ["Si", 0.0, 0.3333, 0.1661], ["C", 1.0, 0.5, 0.1798], ["C", 0.1667, 0.8333, 0.1798], ["C", 0.0, 0.0, 0.1798], ["C", 0.1667, 0.3333, 0.1798], ["C", 0.3333, 0.6667, 0.1798], ["C", 0.3333, 0.1667, 0.1798], ["C", 0.5, 0.5, 0.1798], ["C", 0.6667, 0.8333, 0.1798], ["C", 0.5, 1.0, 0.1798], ["C", 0.6667, 0.3333, 0.1798], ["C", 0.8333, 0.6667, 0.1798], ["C", 0.8333, 0.1667, 0.1798], ["Si", 1.0, 0.5, 0.2214], ["Si", 0.1667, 0.8333, 0.2214], ["Si", 0.0, 0.0, 0.2214], ["Si", 0.1667, 0.3333, 0.2214], ["Si", 0.3333, 0.6667, 0.2214], ["Si", 0.3333, 0.1667, 0.2214], ["Si", 0.5, 0.5, 0.2214], ["Si", 0.6667, 0.8333, 0.2214], ["Si", 0.5, 1.0, 0.2214], ["Si", 0.6667, 0.3333, 0.2214], ["Si", 0.8333, 0.6667, 0.2214], ["Si", 0.8333, 0.1667, 0.2214], ["C", 0.1667, 0.6667, 0.2353], ["C", 0.3333, 0.0, 0.2353], ["C", 0.1667, 0.1667, 0.2353], ["C", 0.3333, 0.5, 0.2353], ["C", 0.5, 0.8333, 0.2353], ["C", 0.5, 0.3333, 0.2353], ["C", 0.6667, 0.6667, 0.2353], ["C", 0.8333, 0.0, 0.2353], ["C", 0.6667, 0.1667, 0.2353], ["C", 0.8333, 0.5, 0.2353], ["C", 0.0, 0.8333, 0.2353], ["C", 0.0, 0.3333, 0.2353], ["H", 0.1667, 0.6667, 0.2588], ["H", 0.3333, 0.0, 0.2588], ["H", 0.1667, 0.1667, 0.2588], ["H", 0.3333, 0.5, 0.2588], ["H", 0.5, 0.8333, 0.2588], ["H", 0.5, 0.3333, 0.2588], ["H", 0.6667, 0.6667, 0.2588], ["H", 0.8333, 0.0, 0.2588], ["H", 0.6667, 0.1667, 0.2588], ["H", 0.8333, 0.5, 0.2588], ["H", 0.0, 0.8333, 0.2588], ["H", 0.0, 0.3333, 0.2588], ["O", 0.1641, 0.8438, 0.6411], ["Ga", 0.3025, 0.646, 0.7105], ["O", 0.164, 0.723, 0.9154], ["O", 0.8085, 0.8635, 0.8771], ["O", 0.1291, 0.1873, 0.7431], ["O", 0.3427, 0.8076, 0.8039], ["O", 0.7188, 0.7357, 0.8193], ["O", 0.6486, 0.3347, 0.6378], ["O", 0.0172, 0.4653, 0.7538], ["O", 0.4824, 0.7321, 0.8588], ["O", 0.3332, 0.6327, 0.7492], ["O", 0.3549, 0.9991, 0.9216], ["O", 0.0325, 0.6797, 0.7925], ["Ga", 0.3116, 0.8222, 0.9432], ["Y", 0.2204, 0.421, 0.7727], ["Ga", 0.9997, 0.7152, 0.9322], ["O", 0.4403, 0.5295, 0.7962], ["O", 0.6559, 0.8295, 0.6391], ["Ga", 0.0612, 0.0732, 0.7853], ["O", 0.9544, 0.8817, 0.7693], ["O", 0.1805, 0.349, 0.9652], ["Y", 0.596, 0.1365, 0.9303], ["O", 0.1463, 0.4893, 0.8116], ["O", 0.5072, 0.9984, 0.6373], ["Ga", 0.0244, 0.3712, 0.6667], ["Ga", 0.9687, 0.5788, 0.8714], ["Ga", 0.1672, 0.1866, 0.6639], ["Y", 0.5228, 0.2447, 0.8575], ["O", 0.8425, 0.653, 0.6402], ["O", 0.658, 0.9951, 0.905], ["O", 0.3251, 0.3114, 0.6888], ["Ga", 0.4509, 0.2154, 0.7737], ["Ga", 0.1663, 0.6726, 0.8175], ["O", 0.0135, 0.1884, 0.8503], ["Ga", 0.9643, 0.1158, 0.7202], ["O", 0.4833, 0.5481, 0.9113], ["O", 0.9701, 0.1867, 0.7922], ["Y", 0.6397, 0.8408, 0.7255], ["O", 0.8757, 0.6392, 0.8445], ["Ga", 0.6731, 0.0072, 0.6544], ["O", 0.3304, 0.1665, 0.9643], ["Ga", 0.208, 0.2245, 0.8405], ["O", 0.8411, 0.173, 0.9622], ["Ga", 0.9035, 0.7491, 0.8053], ["O", 0.0163, 0.0123, 0.964], ["O", 0.7046, 0.9917, 0.8327], ["Y", 0.7399, 0.108, 0.7856], ["Ga", 0.8956, 0.7815, 0.7354], ["O", 0.0153, 0.0163, 0.6395], ["Ga", 0.2868, 0.1786, 0.7222], ["O", 0.7701, 0.426, 0.7388], ["Ga", 0.5903, 0.5047, 0.8083], ["Y", 0.3493, 0.9653, 0.6743], ["O", 0.5715, 0.507, 0.8546], ["Ga", 0.7996, 0.473, 0.6605], ["O", 0.4586, 0.341, 0.7433], ["O", 0.5233, 0.3019, 0.8092], ["O", 0.5985, 0.3034, 0.9019], ["O", 0.8044, 0.103, 0.7377], ["Ga", 0.3433, 0.5117, 0.9413], ["O", 0.3378, 0.6701, 0.9626], ["O", 0.2888, 0.1381, 0.8614], ["O", 0.0202, 0.2094, 0.6849], ["Y", 0.3627, 0.8859, 0.7597], ["Ga", 0.9808, 0.3276, 0.8259], ["O", 0.3414, 0.6689, 0.6383], ["Ga", 0.4854, 0.6501, 0.6556], ["O", 0.8464, 0.6625, 0.961], ["O", 0.8274, 0.1643, 0.638], ["O", 0.971, 0.4063, 0.8644], ["O", 0.9998, 0.9521, 0.822], ["O", 0.1271, 0.526, 0.694], ["Ga", 0.0884, 0.3459, 0.885], ["O", 0.9696, 0.6942, 0.7102], ["O", 0.974, 0.4783, 0.6387], ["Y", 0.8407, 0.9751, 0.9273], ["O", 0.8664, 0.5914, 0.9038], ["Ga", 0.7463, 0.6881, 0.8586], ["O", 0.3342, 0.1826, 0.6393], ["O", 0.8264, 0.3295, 0.8064], ["O", 0.6909, 0.8452, 0.9621], ["O", 0.857, 0.3731, 0.6874], ["Y", 0.2384, 0.92, 0.8802], ["Ga", 0.581, 0.932, 0.8686], ["Y", 0.6759, 0.2006, 0.7172], ["O", 0.056, 0.9092, 0.9153], ["O", 0.9729, 0.2073, 0.9125], ["O", 0.1542, 0.3341, 0.6389], ["O", 0.6567, 0.3277, 0.9626], ["Ga", 0.4852, 0.325, 0.6676], ["O", 0.4763, 0.6726, 0.694], ["Ga", 0.1846, 0.0168, 0.9449], ["O", 0.4891, 0.1779, 0.6919], ["Y", 0.9856, 0.8427, 0.6713], ["O", 0.5814, 0.8855, 0.7684], ["O", 0.4965, 0.498, 0.6387], ["Y", 0.5162, 0.7507, 0.8089], ["Ga", 0.6353, 0.4811, 0.7276], ["O", 0.471, 0.0197, 0.8627], ["O", 0.7602, 0.5624, 0.787], ["O", 0.1787, 0.0309, 0.6902], ["Ga", 0.8734, 0.9876, 0.8442], ["O", 0.1485, 0.7145, 0.8556], ["O", 0.5641, 0.13, 0.7615], ["Ga", 0.8826, 0.4835, 0.7793], ["O", 0.4875, 0.4954, 0.9643], ["O", 0.9987, 0.4853, 0.9625], ["Ga", 0.0219, 0.3397, 0.9442], ["O", 0.8825, 0.9158, 0.7085], ["Y", 0.6482, 0.4848, 0.9308], ["Ga", 0.4335, 0.5506, 0.8733], ["O", 0.2591, 0.3955, 0.8623], ["O", 0.6954, 0.67, 0.7354], ["O", 0.6257, 0.9948, 0.6919], ["O", 0.2336, 0.2257, 0.8004], ["O", 0.6544, 0.4753, 0.6861], ["O", 0.3287, 0.8334, 0.7117], ["O", 0.1845, 0.4686, 0.9167], ["Ga", 0.9699, 0.5158, 0.7187], ["O", 0.1642, 0.84, 0.9656], ["O", 0.2926, 0.0595, 0.7544], ["O", 0.4813, 0.9701, 0.9652]]}, "definitions": "The barrier for holes is the channel's valence edge less the insulator's, and that for electrons is the insulator's conduction edge less the channel's. By our own rule, the glass's valence edge passes over one filled level for every 20 anions, which in oxides usually puts it 0.2 to 0.7 eV under the highest, and with nitrogen can put it further. Its conduction edge passes over up to as many empty levels that are spread over fewer than ten atoms.", "run_times": ["r²SCAN and HSE06 on the channel's crystal (8 atoms): 8 s on 16 vCPUs (Intel Xeon).", "melt, quench and vibrations of the glass with PET-MAD, 6 runs (115 atoms): 2,493 to 2,581 s each on 4 vCPUs (AMD EPYC).", "r²SCAN relaxation of the glass in the DFT code, 6 runs (115 atoms): 159 to 598 s each on 16 vCPUs (AMD EPYC, Intel Xeon).", "levels of the glass in the DFT code, once with HSE06 and twice with dielectric-dependent PBE0, 6 runs (115 atoms): 374 to 650 s each on 16 vCPUs (AMD EPYC).", "melt and quench of the insulator on the channel with PET-MAD, 10 runs (290 atoms): 979 to 1,820 s each on 16 vCPUs (AMD EPYC, Intel Xeon).", "r²SCAN relaxation of the stack in the DFT code, 10 runs (386 atoms): 219 to 975 s each on 16 vCPUs (Intel Xeon)."]}